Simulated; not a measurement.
{"formula": "CuAgZn5", "space_group": "P4/mmm", "property": "orbital make-up of the electronic states", "method": {"name": "r²SCAN, with Löwdin's projections of the states", "program": "our DFT code", "known_error": "In our tests on 61 crystals, our DFT code and VASP agreed within 0.05 eV on a centre and 1 point on a share nine times in ten, but another choice of orbitals often changes a share by 10 to 60% of itself, and typically moves a centre by 0.1 eV, or by 0.3 for an early metal's d and 0.7 for a metal's p."}, "notes": ["Our DFT code projects the states on free atoms' orbitals, made orthogonal by Löwdin's method, and our own script averages over energy, so counts and shares are approximate.", "A shell's centre is the mean energy of the middle 80% of its filled states, over all its element's atoms, and its marks are the means around their 10% and 90% points. Its count includes its share of the bonds, so a formally empty shell has one too.", "In our tests against measurement (in arXiv:1505.05245 and arXiv:2007.11150), r²SCAN put the d states of Zn and Cd 1.6 to 3.2 eV too high.", "Energies are from the Fermi level, and states are counted down to −12 eV, or −17 for Zn 3d. A shell may have gaps between its marks, so its centre is a mean and needn't be a level. Weight in a distant band can pull a mark far out, and the centre too.", "Densities of states are of both spins, and are converged to about 5%, except beside narrow peaks and in dips. Those at the Fermi level are averaged over about 0.1 eV, so beside a steep edge they take in its tail."], "caution": "Some of these results are doubtful; see the notes after them.", "structure": {"cell": {"a": 4.094, "c": 6.263}, "sites": [["Cu", "1a", 0, 0, 0], ["Ag", "1b", 0, 0, 0.5], ["Zn", "1d", 0.5, 0.5, 0.5], ["Zn", "4i", 0, 0.5, 0.213]], "relaxed_in": "r²SCAN", "starting_structure": "a calculated one from the Alexandria database"}, "values": {"filled_shells": {"Cu 3d": {"electrons_per_atom": 9.8, "centre_eV": -3.61, "lower_mark_eV": -4.6, "upper_mark_eV": -2.9}, "Ag 4d": {"electrons_per_atom": 9.9, "centre_eV": -5.54, "lower_mark_eV": -7.1, "upper_mark_eV": -4.4}, "Zn 3d": {"electrons_per_atom": 10.0, "centre_eV": -7.64, "lower_mark_eV": -8.1, "upper_mark_eV": -7.0}}, "states_at_the_fermi_level_per_eV_per_atom": 0.27, "mean_states_per_eV_per_atom_in_ranges_from_the_fermi_level": {"−1.5 to 0 eV": 0.32, "−0.3 to 0 eV": 0.27, "0 to 0.3 eV": 0.27, "0 to 1.5 eV": 0.22}, "shares_at_the_fermi_level_percent": {"Cu 3d": 3, "Ag 4d": 2, "Zn 3d": 1, "the rest": 93}, "states_at_the_fermi_level_per_eV_per_atom_of_its_element": {"Cu 3d": 0.063, "Ag 4d": 0.043, "Zn 3d": 0.006}}, "ground_state": {"method": "r²SCAN", "program": "our DFT code", "energy_above_hull_meV_per_atom": 74, "magnetic_order": "none"}, "notes_on_the_results": {"notes": ["Within 1.5 eV of the Fermi level the density of states, per eV and atom and averaged over about 0.1 eV, is highest (0.37) at −1.15 eV. Within 1.5 eV of the Fermi level it is lowest (0.18) at +1.15 eV.", "The rest of the states lies in shells that aren't named, such as most elements' outer s, or in no orbital, as between the atoms. At the Fermi level it is so large that the named shells are a poor description. Most metals' empty p shells aren't projected on, so their neighbours' counts and shares take in part of that weight."]}, "run_times": {"this_property": ["Our DFT code, r²SCAN single point with density of states (7 atoms, 486 k-points, 2,816-point k-mesh for the density of states): 40 s on 4 vCPUs (AMD EPYC)."]}}